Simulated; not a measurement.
{"series": "Ions by the loss of GeH3 from M(GeH3)Cl3, in the gas", "what_changes": "the central atom, M", "about": "These values are gathered from the members' own records, and the series may have further members that aren't given here. A pair of members is compared in the methods that have both. The methods disagree on it if two put it in opposite orders, each by more than any stated margin, and it's otherwise too close to tell if one is within that margin. Signs are counted likewise. A percentage is null where the mean size is within the margin. Agreement between methods doesn't show that they're right.", "quantities": [{"quantity": "the threshold at 0 K of dissociative attachment, with the electron on what is lost, in eV", "methods_and_checks": ["A threshold is the least energy that an electron has to bring for the parts at rest, with no barrier or resonance calculated, and a negative one means that the step gives out energy. Single points in PySCF, in a triple-zeta basis with diffuse functions (quadruple zeta for CCSD(T)), on ωB97X-D3(BJ) structures, with a shared spin–orbit shift and, unless the value is vertical, zero-point energy. A member may never have been made. Each ion has the lowest form that any start reached. Other isomers weren't searched for, and may lie lower. Thresholds of attachment aren't checked against measurements."], "members": [{"member": "e⁻ + Ti(GeH3)Cl3 → TiCl3 + GeH3⁻", "ωB97M-V": -0.17, "PBE0-D3(BJ)": 0.01, "r²SCAN-D4": 0.17, "B2GP-PLYP-D3(BJ)": 0.36, "CCSD(T)": 0.18}, {"member": "e⁻ + Zr(GeH3)Cl3 → ZrCl3 + GeH3⁻", "ωB97M-V": 0.64, "PBE0-D3(BJ)": 0.74, "r²SCAN-D4": 0.7, "B2GP-PLYP-D3(BJ)": 0.95, "CCSD(T)": 0.76}, {"member": "e⁻ + Hf(GeH3)Cl3 → HfCl3 + GeH3⁻", "ωB97M-V": 0.99, "PBE0-D3(BJ)": 1.05, "r²SCAN-D4": 0.97, "B2GP-PLYP-D3(BJ)": 1.25, "CCSD(T)": 1.05}, {"member": "e⁻ + Si(GeH3)Cl3 → SiCl3 + GeH3⁻", "ωB97M-V": 1.54, "PBE0-D3(BJ)": 1.51, "r²SCAN-D4": 1.37, "B2GP-PLYP-D3(BJ)": 1.67, "CCSD(T)": 1.59}, {"member": "e⁻ + Ge(GeH3)Cl3 → GeCl3 + GeH3⁻", "ωB97M-V": 1.19, "PBE0-D3(BJ)": 1.25, "r²SCAN-D4": 1.12, "B2GP-PLYP-D3(BJ)": 1.44, "CCSD(T)": 1.34}, {"member": "e⁻ + Sn(GeH3)Cl3 → SnCl3 + GeH3⁻", "ωB97M-V": 0.99, "PBE0-D3(BJ)": 1.03, "r²SCAN-D4": 0.89, "B2GP-PLYP-D3(BJ)": 1.21, "CCSD(T)": 1.1}], "agreement": {"margin": 0.05, "all methods": {"on_each_member's_sign": {"agree": 5, "disagree": 1}, "on_each_pair's_order": {"agree": 14, "disagree": 0, "too_close_to_tell": 1}}, "PBE0-D3(BJ) against ωB97M-V": {"on_each_member's_sign": {"agree": 5, "disagree": 0, "too_close_to_tell": 1}, "on_each_pair's_order": {"agree": 14, "disagree": 0, "too_close_to_tell": 1}, "mean_difference": 0.0683, "mean_absolute_difference_as_percent_of_the_mean_size": 8.5, "mean_absolute_difference_in_changes_between_members_as_percent_of_their_mean_size": 12.1}, "r²SCAN-D4 against ωB97M-V": {"on_each_member's_sign": {"agree": 5, "disagree": 1}, "on_each_pair's_order": {"agree": 14, "disagree": 0, "too_close_to_tell": 1}, "mean_difference": 0.00667, "mean_absolute_difference_as_percent_of_the_mean_size": 13.8, "mean_absolute_difference_in_changes_between_members_as_percent_of_their_mean_size": 30.2}, "B2GP-PLYP-D3(BJ) against ωB97M-V": {"on_each_member's_sign": {"agree": 5, "disagree": 1}, "on_each_pair's_order": {"agree": 14, "disagree": 0, "too_close_to_tell": 1}, "mean_difference": 0.283, "mean_absolute_difference_as_percent_of_the_mean_size": 30.8, "mean_absolute_difference_in_changes_between_members_as_percent_of_their_mean_size": 22.4}, "CCSD(T) against ωB97M-V": {"on_each_member's_sign": {"agree": 5, "disagree": 1}, "on_each_pair's_order": {"agree": 14, "disagree": 0, "too_close_to_tell": 1}, "mean_difference": 0.14, "mean_absolute_difference_as_percent_of_the_mean_size": 15.2, "mean_absolute_difference_in_changes_between_members_as_percent_of_their_mean_size": 17.5}}}, {"quantity": "the threshold at 0 K of dissociative ionisation, in eV", "methods_and_checks": ["A threshold is the least energy that an electron has to bring for the parts at rest, with no barrier or resonance calculated, and a negative one means that the step gives out energy. Single points in PySCF, in a triple-zeta basis with diffuse functions (quadruple zeta for CCSD(T)), on ωB97X-D3(BJ) structures, with a shared spin–orbit shift and, unless the value is vertical, zero-point energy. A member may never have been made. Each ion has the lowest form that any start reached. Other isomers weren't searched for, and may lie lower. The check that follows covers only the members that are marked as within it. On 16 measured thresholds of dissociative ionisation (of halomethanes, three hydrides and three carbonyls), ωB97M-V is off by a mean of 0.25 eV (2.1%), which passes the limit of 3% that was set beforehand, as do its trends."], "members": [{"member": "e⁻ + Ti(GeH3)Cl3 → TiCl3⁺ + GeH3 + 2 e⁻", "ωB97M-V": 10.64, "PBE0-D3(BJ)": 10.56, "r²SCAN-D4": 10.41, "B2GP-PLYP-D3(BJ)": 10.64, "CCSD(T)": 10.64}, {"member": "e⁻ + Zr(GeH3)Cl3 → ZrCl3⁺ + GeH3 + 2 e⁻", "ωB97M-V": 10.15, "PBE0-D3(BJ)": 10.13, "r²SCAN-D4": 10.05, "B2GP-PLYP-D3(BJ)": 10.3, "CCSD(T)": 10.25}, {"member": "e⁻ + Hf(GeH3)Cl3 → HfCl3⁺ + GeH3 + 2 e⁻", "ωB97M-V": 10.4, "PBE0-D3(BJ)": 10.37, "r²SCAN-D4": 10.33, "B2GP-PLYP-D3(BJ)": 10.53, "CCSD(T)": 10.46}, {"member": "e⁻ + Si(GeH3)Cl3 → SiCl3⁺ + GeH3 + 2 e⁻", "ωB97M-V": 10.92, "PBE0-D3(BJ)": 11.04, "r²SCAN-D4": 10.92, "B2GP-PLYP-D3(BJ)": 11.02, "CCSD(T)": 11.03}, {"member": "e⁻ + Ge(GeH3)Cl3 → GeCl3⁺ + GeH3 + 2 e⁻", "ωB97M-V": 11.31, "PBE0-D3(BJ)": 11.35, "r²SCAN-D4": 11.3, "B2GP-PLYP-D3(BJ)": 11.42, "CCSD(T)": 11.39}, {"member": "e⁻ + Sn(GeH3)Cl3 → SnCl3⁺ + GeH3 + 2 e⁻", "ωB97M-V": 11.29, "PBE0-D3(BJ)": 11.3, "r²SCAN-D4": 11.25, "B2GP-PLYP-D3(BJ)": 11.42, "CCSD(T)": 11.35}], "agreement": {"margin": 0.05, "all methods": {"on_each_member's_sign": {"agree": 6, "disagree": 0}, "on_each_pair's_order": {"agree": 14, "disagree": 0, "too_close_to_tell": 1}}, "PBE0-D3(BJ) against ωB97M-V": {"on_each_member's_sign": {"agree": 6, "disagree": 0}, "on_each_pair's_order": {"agree": 14, "disagree": 0, "too_close_to_tell": 1}, "mean_difference": 0.00667, "mean_absolute_difference_as_percent_of_the_mean_size": 0.5, "mean_absolute_difference_in_changes_between_members_as_percent_of_their_mean_size": 14.2}, "r²SCAN-D4 against ωB97M-V": {"on_each_member's_sign": {"agree": 6, "disagree": 0}, "on_each_pair's_order": {"agree": 14, "disagree": 0, "too_close_to_tell": 1}, "mean_difference": -0.075, "mean_absolute_difference_as_percent_of_the_mean_size": 0.7, "mean_absolute_difference_in_changes_between_members_as_percent_of_their_mean_size": 16.6}, "B2GP-PLYP-D3(BJ) against ωB97M-V": {"on_each_member's_sign": {"agree": 6, "disagree": 0}, "on_each_pair's_order": {"agree": 14, "disagree": 0, "too_close_to_tell": 1}, "mean_difference": 0.103, "mean_absolute_difference_as_percent_of_the_mean_size": 1.0, "mean_absolute_difference_in_changes_between_members_as_percent_of_their_mean_size": 9.8}, "CCSD(T) against ωB97M-V": {"on_each_member's_sign": {"agree": 6, "disagree": 0}, "on_each_pair's_order": {"agree": 14, "disagree": 0, "too_close_to_tell": 1}, "mean_difference": 0.0683, "mean_absolute_difference_as_percent_of_the_mean_size": 0.6, "mean_absolute_difference_in_changes_between_members_as_percent_of_their_mean_size": 7.9}}}, {"quantity": "the threshold at 0 K of dissociative attachment, with the electron on what remains, in eV", "methods_and_checks": ["A threshold is the least energy that an electron has to bring for the parts at rest, with no barrier or resonance calculated, and a negative one means that the step gives out energy. Single points in PySCF, in a triple-zeta basis with diffuse functions (quadruple zeta for CCSD(T)), on ωB97X-D3(BJ) structures, with a shared spin–orbit shift and, unless the value is vertical, zero-point energy. A member may never have been made. Each ion has the lowest form that any start reached. Other isomers weren't searched for, and may lie lower. Thresholds of attachment aren't checked against measurements."], "members": [{"member": "e⁻ + Ti(GeH3)Cl3 → TiCl3⁻ + GeH3", "note": "ωB97M-V is 0.54 eV from CCSD(T) for this value, so the main value is unsure. CCSD(T) is unsure, since its triples move it by 0.80 eV for this value.", "ωB97M-V": -0.72, "PBE0-D3(BJ)": -0.45, "r²SCAN-D4": -0.09, "B2GP-PLYP-D3(BJ)": -0.12, "CCSD(T)": -0.17}, {"member": "e⁻ + Zr(GeH3)Cl3 → ZrCl3⁻ + GeH3", "note": "The methods disagree on the spin of ZrCl3⁻: the triplet is lower in PBE0-D3(BJ), by up to 0.02 eV. The relaxed ZrCl3⁻ is taken as the singlet in every method. In the reference determinant of B2GP-PLYP-D3(BJ), ZrCl3⁻ is a mixture of spins (⟨S²⟩ is 0.62, against 0.00 for a pure singlet), which makes B2GP-PLYP-D3(BJ) less sure.", "ωB97M-V": 0.85, "PBE0-D3(BJ)": 1.03, "r²SCAN-D4": 0.99, "B2GP-PLYP-D3(BJ)": 1.18, "CCSD(T)": 0.91}, {"member": "e⁻ + Hf(GeH3)Cl3 → HfCl3⁻ + GeH3", "ωB97M-V": 1.28, "PBE0-D3(BJ)": 1.42, "r²SCAN-D4": 1.45, "B2GP-PLYP-D3(BJ)": 1.44, "CCSD(T)": 1.21}, {"member": "e⁻ + Si(GeH3)Cl3 → SiCl3⁻ + GeH3", "ωB97M-V": 0.14, "PBE0-D3(BJ)": 0.29, "r²SCAN-D4": 0.26, "B2GP-PLYP-D3(BJ)": 0.34, "CCSD(T)": 0.28}, {"member": "e⁻ + Ge(GeH3)Cl3 → GeCl3⁻ + GeH3", "ωB97M-V": -1.05, "PBE0-D3(BJ)": -0.91, "r²SCAN-D4": -1.01, "B2GP-PLYP-D3(BJ)": -0.84, "CCSD(T)": -0.89}, {"member": "e⁻ + Sn(GeH3)Cl3 → SnCl3⁻ + GeH3", "ωB97M-V": -1.47, "PBE0-D3(BJ)": -1.38, "r²SCAN-D4": -1.5, "B2GP-PLYP-D3(BJ)": -1.39, "CCSD(T)": -1.42}], "agreement": {"margin": 0.05, "all methods": {"on_each_member's_sign": {"agree": 6, "disagree": 0}, "on_each_pair's_order": {"agree": 15, "disagree": 0}}, "PBE0-D3(BJ) against ωB97M-V": {"on_each_member's_sign": {"agree": 6, "disagree": 0}, "on_each_pair's_order": {"agree": 15, "disagree": 0}, "mean_difference": 0.162, "mean_absolute_difference_as_percent_of_the_mean_size": 17.6, "mean_absolute_difference_in_changes_between_members_as_percent_of_their_mean_size": 5.1}, "r²SCAN-D4 against ωB97M-V": {"on_each_member's_sign": {"agree": 6, "disagree": 0}, "on_each_pair's_order": {"agree": 15, "disagree": 0}, "mean_difference": 0.178, "mean_absolute_difference_as_percent_of_the_mean_size": 20.5, "mean_absolute_difference_in_changes_between_members_as_percent_of_their_mean_size": 18.3}, "B2GP-PLYP-D3(BJ) against ωB97M-V": {"on_each_member's_sign": {"agree": 6, "disagree": 0}, "on_each_pair's_order": {"agree": 15, "disagree": 0}, "mean_difference": 0.263, "mean_absolute_difference_as_percent_of_the_mean_size": 28.7, "mean_absolute_difference_in_changes_between_members_as_percent_of_their_mean_size": 15.4}, "CCSD(T) against ωB97M-V": {"on_each_member's_sign": {"agree": 6, "disagree": 0}, "on_each_pair's_order": {"agree": 15, "disagree": 0}, "mean_difference": 0.148, "mean_absolute_difference_as_percent_of_the_mean_size": 18.7, "mean_absolute_difference_in_changes_between_members_as_percent_of_their_mean_size": 17.3}}}]}